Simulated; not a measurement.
{"formula": "HgPu2F7", "space_group": "P-1", "property": "relaxed structure and formation energy", "method": {"name": "r²SCAN+U (U = 1 eV on Pu)", "program": "dft", "known_error": "On 18 oxides and halides of Np and Pu in our tests, each left out of the fit of its elements' energies, it missed measured formation enthalpies by 0.04 eV per atom on average, but, partly against estimated enthalpies, it put some halides 0.05 to 0.27 too low."}, "notes": ["A learned potential took the relaxation's first steps, and DFT finished it. No distortion of lower symmetry was looked for, except any that an order of spins or orbitals brings, so the crystal may be unstable against one.", "The values with spin–orbit coupling rest on a further run, with no atom moved and the spins started along c. All the others leave it out.", "The hull is built from a list of measured and predicted phases of these elements, in the same method. Most of those were relaxed by a learned potential and then loosely by DFT, which in a few left the potential's cell as it was.", "The energies of the metals with a U, and of O₂, F₂ and Cl₂, each have a shift that is fitted to measured formation enthalpies.", "The density takes Pu's mass number as 244.", "The states at the Fermi level are averaged over about 0.1 eV.", "A label such as F1 counts that element's sites, in the structure's order.", "The formation energy is relative to solid Hg, Pu's fitted energy and F₂'s fitted energy.", "Our list of phases has no other structure of this formula, so none was compared.", "The moments on plutonium are the spins alone, without the orbital moment, which opposes the spin and is usually as large or larger. The real moments on plutonium, and their order, may be quite different, or they may vanish. With five 5f electrons plutonium's real moment is about 1 μB at most, and with six it is zero, so a larger spin here doesn't mean a larger real moment.", "Plutonium has no stable isotope, so this crystal is radioactive.", "The formation energy isn't corrected for spin–orbit coupling.", "r²SCAN+U can choose the wrong magnetic order, or give one to a crystal that really has none."], "caution": "Some of these results are doubtful; see the notes after them.", "values": {"formation_energy_eV_per_atom": -3.512, "energy_above_hull_meV_per_atom": 145, "band_gap_eV": 0.0, "states_at_fermi_level_per_eV_per_atom": 0.76, "unenhanced_sommerfeld_coefficient_mJ_per_K2_per_mol_of_atoms": 1.79, "density_g_per_cm3": 7.06, "volume_Å3_per_atom": 19.34, "magnetic_order": "ferromagnetic", "kind_of_order_is_decided_in_this_method": false, "net_moment_μB_per_formula_unit": 9.0, "band_gap_with_spin_orbit_eV": 0.0, "states_at_fermi_level_with_spin_orbit_per_eV_per_atom": 0.78, "dimensions_of_bonding": 3, "is_polar": false, "nearest_neighbours_Å": {"Pu–F": 2.26, "Hg–F": 3.11}, "neighbours": {"Hg": "6 F (2 at 3.11, 2 at 3.15 and 2 at 3.23 Å) [2 more F at 3.76 Å]", "Pu": "7 F at 2.26 to 2.33 Å", "F1": "2 Pu at 2.29 Å (180° apart)", "F2": "2 Pu at 2.26 and 2.28 Å (163° apart)", "F3": "2 Pu at 2.26 and 2.33 Å (115° apart) and 1 Hg at 3.15 Å", "F4": "2 Pu at 2.28 Å (114° apart) and 2 Hg at 3.11 and 3.23 Å"}, "shortest_distances_of_other_pairs_Å": {"Pu–Pu": 3.83}, "lowest_mixture_of_other_formulas": [{"formula": "PuF3", "space_group": "P6_3cm", "share_of_atoms": 0.8, "formation_energy_eV_per_atom": -4.229, "structure_is_by_analogy": true}, {"formula": "HgF", "space_group": "I4/mmm", "share_of_atoms": 0.2, "formation_energy_eV_per_atom": -1.368, "structure_is_from": "the Materials Project"}], "energy_above_that_mixture_meV_per_atom": 145}, "structure": {"cell": {"a": 4.489, "b": 6.96, "c": 7.04, "alpha": 118.29, "beta": 92.09, "gamma": 91.15}, "sites": [["Hg", "1a", 0, 0, 0], ["Pu", "2i", 0.4824, 0.6273, 0.307], ["F", "1f", 0.5, 0, 0.5], ["F", "2i", 0.0156, 0.3465, 0.7225], ["F", "2i", 0.3186, 0.632, 0.6096], ["F", "2i", 0.4904, 0.3146, 0.9852]], "relaxed_in": "r²SCAN+U (U = 1 eV on Pu)", "before_relaxation": {"source": "a calculated one from the Alexandria database", "space_group": "Cmmm", "cell": {"a": 7.084, "b": 12.48, "c": 4.543}, "sites": [["Hg", "2a", 0, 0, 0], ["Pu", "4j", 0, 0.3167, 0.5], ["F", "2c", 0.5, 0, 0.5], ["F", "4i", 0, 0.3181, 0], ["F", "8q", 0.1881, 0.1584, 0.5]]}}, "notes_on_the_results": {"notes": ["The crystal's relaxation moved far from the starting structure.", "The crystal's relaxation began in space group Cmmm with 10 atoms in the primitive cell, and didn't keep that symmetry.", "Through its 6 F, Hg shares edges with 2 Hg and 2 Pu, and corners with 8 Pu. Through its 7 F, Pu shares edges with 1 Hg and 2 Pu, and corners with 4 Hg and 3 Pu.", "The magnetic order is undecided, since the lowest states are too close to rank with confidence.", "Occupations of the f shells' natural orbitals, out of 1 for each spin, with U = 1 eV on Pu: Pu, majority 0.99 × 4, 0.53, 0.09, 0.06 and minority 0.07, 0.05, 0.04, 0.03 × 2, 0.02 × 2. These 5f orbitals are found without spin–orbit coupling, which would mix them, so the real states are combinations of them.", "The electrons with a U may settle in several states, and this is the lowest that a search found in this cell. The orbitals with a U have less symmetry than the starting structure, and the atoms were free to follow. An order of f orbitals can distort a crystal far more here than it really does.", "The crystal comes out as a metal with its U, which suits insulators: a U favours moments, and an order of charges or orbitals that would open a gap can be missed."]}, "run_times": {"relaxation_and_ground_state": ["The learned potential PET-OMat, first guess at the structure, which DFT may not use (10 atoms): 15 s on 4 vCPUs (Intel Xeon).", "r²SCAN+U single point, 6 runs (10 atoms, spin-polarised): from 35 s (36 k-points, light settings) to 86 s (48 k-points) on 4 vCPUs (Intel Xeon), summing to 5.9 min.", "r²SCAN+U single point, 18 runs (spin-polarised, light settings): from 22 s (20 atoms, 48 k-points) to 88 s (40 atoms, 30 k-points) on 16 vCPUs, summing to 12 min.", "r²SCAN+U search for the lowest filling of the orbitals, 3 runs (10 atoms, spin-polarised, light settings): from 28 s (18 k-points) to 5.7 min (12 k-points) on 4 vCPUs (Intel Xeon), summing to 6.7 min.", "r²SCAN+U relaxation, 5 runs (spin-polarised): from 3.7 min (10 atoms, 462 k-points, 2 steps) to 17 min (10 atoms, 192 k-points, 19 steps) on 16 vCPUs (Intel Xeon), summing to 52 min.", "r²SCAN+U relaxation (40 atoms, 144 k-points, spin-polarised, 4 steps): 16 min on 32 vCPUs (Intel Xeon).", "r²SCAN+U single point with band energies, 3 runs (10 atoms, 576 k-points, spin-polarised): from 2.2 min (bands at 7 k-points) to 3.4 min (bands at 305 k-points) on 16 vCPUs (Intel Xeon), summing to 8.6 min.", "r²SCAN+U single point with density of states (10 atoms, 112 k-points, 896-point k-mesh for the density of states, spin-polarised): 88 s on 16 vCPUs (Intel Xeon).", "r²SCAN+U+SOC single point with density of states (10 atoms, 112 k-points, 896-point k-mesh for the density of states): 8.9 min on 16 vCPUs (Intel Xeon).", "Together these used 31 vCPU-hours."]}}